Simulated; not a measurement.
{"formula": "FeSnF6", "space_group": "C2/m", "property": "electric field gradients and quadrupole couplings", "method": {"name": "r²SCAN+U (U = 2.5 eV on Fe)", "program": "dft", "known_error": "In our tests on 74 crystals, none a known magnet or with a U, 83 quadrupole couplings lay typically 10% from the measured ones, but small ones can be far off, and in four salts with nearly degenerate d orbitals Fe's Mössbauer splittings were mostly 1.6 to 3 times too large."}, "notes": ["The gradients are for atoms at rest. Vzz is the tensor's principal value of largest size. A site's number counts its element's sites in the structure's order.", "Spin–orbit coupling is left out, which can move the gradients at and beside Sn. In our tests it moved some heavy elements' by next to nothing, and Bi's in Bi₂Se₃ by over half.", "The gradients are those of the magnetic state, whose order, uneven filling of the orbitals or slight distortion can give a site a gradient or an asymmetry that the structure's symmetry forbids. Where it makes a site's atoms differ, the largest is given.", "The remaining notes are on the crystal's structure and ground state.", "In our tests on five chlorides and bromides, the gap in r²SCAN with a U was up to 1.5 eV too narrow. We have tested no fluoride, whose gap may be several eV too narrow.", "r²SCAN+U can choose the wrong magnetic order, or give one to a crystal that really has none.", "With a U, an order of the d orbitals can distort a crystal far more than it really does."], "caution": "The crystal's structure or ground state is in some doubt; see the notes after the results.", "structure": {"cell": {"a": 7.811, "b": 8.104, "c": 5.554, "beta": 134.5}, "sites": [["Fe", "2a", 0, 0, 0], ["Sn", "2b", 0, 0.5, 0], ["F", "4g", 0, 0.2579, 0], ["F", "4i", 0.1977, 0, 0.8913], ["F", "4i", 0.3131, 0, 0.5163]], "relaxed_in": "r²SCAN+U (U = 2.5 eV on Fe)", "starting_structure": "a calculated one from the Open Quantum Materials Database"}, "values": {"sites": {"Fe": {"Vzz_1e21_V_per_m2": 19.7, "asymmetry": 0.01}, "Sn": {"Vzz_1e21_V_per_m2": 3.76, "asymmetry": 0.09}, "F1": {"Vzz_1e21_V_per_m2": 14.9, "asymmetry": 0.07, "Vzz_axis": "along b (along its bonds to Fe and Sn)"}, "F2": {"Vzz_1e21_V_per_m2": 13.8, "asymmetry": 0.07, "Vzz_axis": "towards a neighbouring Sn"}, "F3": {"Vzz_1e21_V_per_m2": 14.3, "asymmetry": 0.13, "Vzz_axis": "towards a neighbouring Sn"}}}, "ground_state": {"method": "r²SCAN+U", "program": "dft", "energy_above_hull_meV_per_atom": 14, "magnetic_order": "antiferromagnetic"}, "notes_on_the_results": {"notes": ["By Löwdin's projections, F1's p orbital along the axis of Vzz holds 1.77 electrons, and the two across it 1.96 each on average; F2's p orbital along the axis of Vzz holds 1.78 electrons, and the two across it 1.95 each on average; F3's p orbital along the axis of Vzz holds 1.77 electrons, and the two across it 1.96 each on average. These counts move charge from anions to cations, so they compare only between sites with like neighbours, and to about 0.03 electron. In our tests an imbalance of under 0.2 electron followed the gradient poorly.", "The remaining notes are on the crystal's structure and ground state.", "The crystal's relaxation began in space group Fm-3m with 8 atoms in the primitive cell, and didn't keep that symmetry.", "The crystal lies 14 meV per atom above another structure of this formula, one from the Materials Project in space group P-1.", "The electrons with a U may settle in several states, and this is the lowest that a search found in this cell."]}, "run_times": {"this_property": ["r²SCAN+U single point with electric field gradients (16 atoms, 192 k-points, spin-polarised): 28 s on 16 vCPUs (AMD EPYC).", "r²SCAN+U single point (16 atoms, 192 k-points, spin-polarised): 36 s on 16 vCPUs (AMD EPYC).", "Together these used 17 vCPU-minutes."]}}